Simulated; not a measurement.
{"formula": "ScCr2B6", "space_group": "P6/mmm", "property": "plasma frequency and Fermi velocity", "method": {"name": "r²SCAN", "program": "The DFT code and BoltzTraP2 26.3.1", "known_error": "In our tests on 28 metals, its plasma frequencies missed the measured ones by 13% in the median and were mostly too high, most of all in the magnets Fe and FeSn, at 1.7 and 2.6 times the measured."}, "notes": ["BoltzTraP2 interpolated the bands from 1365 irreducible k-points. The sums over the Fermi surface are at 300 K, without spin–orbit coupling. The plasma frequency is Drude's, unscreened. All electrons are taken to have one mean free path λ, which isn't calculated. Correlations that make electrons heavier are left out.", "These are the figures of the magnetic order that is given, and can change much with that order.", "The remaining notes are on the crystal's structure and ground state.", "r²SCAN puts the magnetic metals Cr, Fe and Co too low in energy beside many of their compounds, so one that has been made can seem unstable, most of all where that element is among its competing phases.", "r²SCAN can give a metal moments that are too large, or that the real one lacks, and can choose the wrong order."], "values": {"plasma_frequency_eV": 2.96, "rms_fermi_velocity_1e5_m_per_s": 3.73, "resistivity_times_mean_free_path_1e-16_ohm_m2": 23.7, "lowest_plasma_frequency_eV": 2.87, "highest_plasma_frequency_eV": 3.01, "resistivity_times_mean_free_path_along_best_axis_1e-16_ohm_m2": 23.7, "resistivity_times_mean_free_path_along_worst_axis_1e-16_ohm_m2": 23.7, "spin_polarisation_of_current_percent": -31}, "structure": {"cell": {"a": 5.203, "c": 3.234}, "sites": [["Sc", "1a", 0, 0, 0], ["Cr", "2c", "1/3", "2/3", 0], ["B", "6k", 0.3386, 0, 0.5]], "relaxed_in": "r²SCAN", "starting_structure": "a calculated one from the Alexandria database"}, "ground_state": {"method": "r²SCAN", "program": "dft", "energy_above_hull_meV_per_atom": 52, "magnetic_order": "ferromagnetic"}, "notes_on_the_results": {"notes": ["The plasma frequency is 3.01 eV in the ab plane and 2.87 along c, with a root mean square of 2.96.", "The mean plasma frequency is 1.74 eV for the majority spin and 2.40 eV for the minority spin, which add in squares. In these sums the two spins have 0.14 and 0.06 states per eV and atom, with root-mean-square velocities of 2.59 and 5.61 × 10⁵ m/s. With one relaxation time, the current's spin polarisation is 31%, in favour of the minority spin."]}, "run_times": {"this_property": ["r²SCAN single point with band energies, 8 runs (9 atoms, 1,500 k-points, spin-polarised): from 6 s (bands at 96 k-points) to 17 s (bands at 320 k-points) on 16 vCPUs (AMD EPYC), summing to 97 s.", "BoltzTraP2, band interpolation and Boltzmann transport, 4 runs (9 atoms, 9 bands): from 9 s (96 irreducible k-points) to 34 s (1,365 irreducible k-points) on 4 vCPUs (AMD EPYC), summing to 68 s.", "Together these used 30 vCPU-minutes."]}}